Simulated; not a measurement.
{"formula": "BaAuZn", "space_group": "Immm", "property": "optical response and colour of a metal", "method": {"name": "r²SCAN", "program": "dft", "known_error": "In our tests on 21 metals, its reflectance near 633 nm missed the measured one by 4 percentage points in the median, but by 19 to 28 in copper, TiN and AuAl₂, and in an earlier test by 38 in VN."}, "notes": ["The spectrum is that of independent particles, without local fields or spin–orbit coupling. The free electrons' damping isn't calculated, but taken as 0.1 eV. The transitions between bands are smeared by 0.1 eV, and their lifetimes, which would smooth peaks and dips, are left out.", "A reflectance is a flat surface's at normal incidence, and the colour is that of its mirror reflection in daylight. They and ε are means over polarisations. The film is free-standing and has that mean ε, and the sunlight is AM1.5G. The sphere is far smaller than the wavelength, and a value for a range is a mean over photon energy.", "r²SCAN puts the filled d bands of Au too high, so any transitions from them begin too low, in a true metal by some tenths of an eV.", "The lowest plasmon is taken as the first energy at which ε₁ rises through zero with an ε₂ under 2, or under 5 if that zero is sharp. The strongest peak of energy loss can lie far higher."], "structure": {"cell": {"a": 4.581, "b": 8.203, "c": 8.937}, "sites": [["Ba", "4i", 0, 0, 0.259], ["Au", "4g", 0, 0.3179, 0], ["Zn", "4h", 0, 0.3403, 0.5]], "relaxed_in": "r²SCAN", "starting_structure": "a calculated one from the Alexandria database"}, "values": {"unscreened_plasma_energy_of_free_electrons_eV": 4.25, "least_unscreened_plasma_energy_over_polarisations_eV": 3.47, "polarisation_of_plasmon_and_onset": "along a", "lowest_plasmon_eV": 7.56, "interband_onset_eV": null, "reflectance_percent": {"450 nm": 54, "550 nm": 60, "633 nm": 61, "650 nm": 62}, "permittivity_at_633_nm": {"ε1": -8.1, "ε2": 11}, "interband_ε2": {"0.5 eV": 50, "0.75 eV": 32, "1 eV": 29, "1.25 eV": 21, "1.5 eV": 18, "2 eV": 10, "3 eV": 3.7, "5 eV": 5.0}, "plasmonic_quality_−ε1/ε2_at_633_nm": 0.74, "colour_CIELAB": {"L*": 82, "a*": 0, "b*": 5, "C*": 5}, "sunlight_absorbed_by_an_opaque_piece_percent": 36, "daylight_through_a_10_nm_film_percent": 42, "width_of_hyperbolic_range_eV": 0.0, "absorption_of_a_small_sphere_in_water_um2_per_um3": {"400 to 700 nm": 37, "700 to 1350 nm": 7.0}, "mean_interband_ε2_from_800_to_2500_nm": 28}, "ground_state": {"method": "r²SCAN", "program": "dft", "energy_above_hull_meV_per_atom": 21, "magnetic_order": "none"}, "notes_on_the_results": {"notes": ["The free electrons' plasma energy is 4.25 eV (4.8 along a, 4.4 along b and 3.5 along c). The plasmon is given for light polarised along a, where the crystal conducts best. That polarisation's ε₁ first rises through zero at 4.18 eV, but with an ε₂ of 3.3 that is too damped to count as a plasmon. With such a loss a zero counts only if its width is under a fifth of its energy, and this one's width is 2.32 eV. The lowest zero that is sharp, or has little loss, is the plasmon at 7.56 eV. By axis, the lowest plasmons are: 7.56 eV (a zero at 4.18 eV is too damped) along a, 7.23 eV (a zero at 3.43 eV is too damped) along b and none under 8 eV (a zero at 2.62 eV is too damped) along c.", "Up to 8 eV, the mean ε₂ of the transitions between bands has a local peak of 5.4 at 5.5 eV. For light polarised along a, the ε₂ of the transitions between bands is already over 1 at 0.3 eV, the lowest energy that is looked at, so no onset is given. A clear window, in which it stays under 1 just above the plasmon, is looked for only where the plasmon lies under 5 eV.", "At 633 nm, by axis, ε is −9.6 + 13i along a, −11 + 13i along b and −3.6 + 7.1i along c. Depending on the polarisation, it reflects 65% along a, 68% along b and 50% along c, a contrast of 17 points by the unrounded values.", "Between 0.5 and 5 eV, a small sphere of it in water absorbs with its most prominent peak at 2.97 eV, where its cross-section for each volume is 71 μm² per μm³ and ε is −3.0 + 2.5i for the polarisation that absorbs most. The sphere's plasmon needs ε₁ near −3.5 and a small ε₂.", "From 2.62 eV to 4.17 eV, ε₁ is negative for one polarisation and positive for another, and that is the widest of several such stretches. But to count as hyperbolic it has to be larger in size than ε₂ in both, and no such range is 0.05 eV wide. Within that stretch it comes nearest at 3.64 eV, where ε is −2.1 + 2.9i along a, 0.59 + 4.1i along b and 1.9 + 3.6i along c.", "The remaining notes are on the crystal's structure and ground state.", "Another structure of this formula, one from OQMD in space group P6_3/mmc, lies 20 meV per atom below the crystal."]}, "run_times": {"this_property": ["r²SCAN single point with independent-particle optics (6 atoms, 360 k-points, 99 bands, k·p interpolation between the k-points): 2.6 min on 4 vCPUs (Intel Xeon)."]}}